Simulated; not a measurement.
{"material": "amorphous La₀.₈Ga₀.₂O₁.₅ on GaN", "family": "amorphous insulators on GaN and silicon carbide", "design": {"channel": "GaN", "host": "La", "guest": "Ga", "share": 0.2, "nitrogen": 0}, "what": "one periodic stack of amorphous La₀.₈Ga₀.₂O₁.₅ and GaN(0001), with two interfaces", "formula": "Ga128La32H18N120O69", "method": "Quenched from the melt with the learned potential PET-MAD, and partly relaxed in r²SCAN with the channel's inner planes held. The barriers use this stack's line-up, HSE06 edges for the channel, and dielectric-dependent PBE0 edges for the vibrating glass. The channel is two mirrored halves, whose backs are capped with hydrogen and face each other across a gap.", "check_against_measurements": {"summary": "Barriers for holes were compared with 18 photoemission values from three groups, mostly of simple oxides on GaN. A change of insulator within one group's values was 0.63 eV off, against 1.03 eV for predicting no change, but among the metal oxides alone it was hardly better than predicting no change. Barriers for electrons failed the same check (1.6 eV off, no better than no change), and oxynitrides, the interface's own dipole and the other properties are unchecked.", "properties": {"barrier for holes": {"bar": "missed, with an error in a change of 0.63 eV, where 0.5 was allowed and predicting no change gives 1.03", "least_change_taken_as_resolved": "0.65 eV"}}, "failed": {"barrier for electrons": "an error in a change of 1.63 eV, against a bar of 0.50 and 1.60 for predicting no change"}}, "known_limit": "Against 12 measured cases on GaN and SiC, ten of this method's conduction edges were within about 0.8 eV, as often high as low. MgO's was about 3 eV too low, and that of an oxide of Al and Ti 1.5 eV too high. So a change in the barrier for electrons between insulators was no better than predicting none.", "caveats": ["By our own rule, a cell is partly crystallised if its cations' strongest Bragg peak is over half a perfect crystal's. Glassy ones have 0.15 to 0.4 of it, and some lie between.", "The hybrid's gaps of these glasses can miss those of real films by about 2 eV either way. Silica's is 9.9 eV against a measured 8.9 (Afanas'ev and Stesmans, 2000), and MgO's barriers on GaN are 2.3 eV for holes and 0.1 for electrons, against a measured 1.2 and 2.8 (Supardan and colleagues, 2019)."], "against_photoemission": "This very pair wasn't compared. In the check's La₂O₃ on GaN, the barrier for holes is 0.97 eV below one group's measured value. This design may miss by another amount.", "quench_ps": 13.8, "partly_crystallised": false, "strongest_bragg_peak_of_the_cations": 0.177, "barriers_ev": {"electrons": 1.006, "holes": 1.01}, "r2scan_gap_at_one_k_point_ev": 2.056, "largest_force_left_ev_angstrom": 0.32, "structure_from_learned_potential": {"lattice_angstrom": [[9.567, 5.524, 0.0], [-9.567, 5.524, 0.0], [0.0, 0.0, 47.033]], "sites_fractional": [["Ga", 0.0012, 0.5053, 0.5999], ["Ga", 0.1715, 0.8319, 0.5993], ["Ga", 0.0072, 0.9991, 0.5958], ["Ga", 0.1636, 0.3323, 0.5858], ["Ga", 0.3326, 0.6553, 0.5971], ["Ga", 0.3373, 0.1723, 0.5967], ["Ga", 0.5015, 0.4954, 0.5872], ["Ga", 0.6584, 0.8305, 0.5964], ["Ga", 0.5014, 0.0046, 0.5972], ["Ga", 0.6748, 0.3363, 0.5987], ["Ga", 0.8334, 0.669, 0.598], ["Ga", 0.8379, 0.165, 0.598], ["N", 0.1696, 0.6635, 0.5838], ["N", 0.3327, 0.0033, 0.5838], ["N", 0.1694, 0.1679, 0.5813], ["N", 0.3347, 0.4954, 0.58], ["N", 0.4937, 0.8319, 0.5832], ["N", 0.5074, 0.3321, 0.5817], ["N", 0.6653, 0.6672, 0.5825], ["N", 0.8336, 0.9947, 0.5837], ["N", 0.6726, 0.168, 0.5838], ["N", 0.8356, 0.5037, 0.5838], ["N", 0.004, 0.8311, 0.5834], ["N", 0.9987, 0.3372, 0.5829], ["Ga", 0.1663, 0.6662, 0.5424], ["Ga", 0.3326, 0.9991, 0.5421], ["Ga", 0.1671, 0.164, 0.5397], ["Ga", 0.3341, 0.5022, 0.5384], ["Ga", 0.499, 0.8337, 0.5417], ["Ga", 0.5014, 0.3305, 0.5402], ["Ga", 0.6698, 0.6696, 0.5404], ["Ga", 0.8334, 0.9996, 0.5419], ["Ga", 0.6671, 0.1667, 0.5421], ["Ga", 0.8335, 0.5005, 0.5423], ["Ga", 0.0012, 0.8323, 0.5419], ["Ga", 0.9959, 0.3342, 0.5406], ["N", 0.0, 0.5, 0.5277], ["N", 0.1667, 0.8333, 0.5277], ["N", 0.0, 0.0, 0.5277], ["N", 0.1667, 0.3333, 0.5277], ["N", 0.3333, 0.6667, 0.5277], ["N", 0.3333, 0.1667, 0.5277], ["N", 0.5, 0.5, 0.5277], ["N", 0.6667, 0.8333, 0.5277], ["N", 0.5, 0.0, 0.5277], ["N", 0.6667, 0.3333, 0.5277], ["N", 0.8333, 0.6667, 0.5277], ["N", 0.8333, 0.1667, 0.5277], ["Ga", 0.0, 0.5, 0.4861], ["Ga", 0.1667, 0.8333, 0.4861], ["Ga", 0.0, 0.0, 0.4861], ["Ga", 0.1667, 0.3333, 0.4861], ["Ga", 0.3333, 0.6667, 0.4861], ["Ga", 0.3333, 0.1667, 0.4861], ["Ga", 0.5, 0.5, 0.4861], ["Ga", 0.6667, 0.8333, 0.4861], ["Ga", 0.5, 0.0, 0.4861], ["Ga", 0.6667, 0.3333, 0.4861], ["Ga", 0.8333, 0.6667, 0.4861], ["Ga", 0.8333, 0.1667, 0.4861], ["N", 0.1667, 0.6667, 0.4725], ["N", 0.3333, 1.0, 0.4725], ["N", 0.1667, 0.1667, 0.4725], ["N", 0.3333, 0.5, 0.4725], ["N", 0.5, 0.8333, 0.4725], ["N", 0.5, 0.3333, 0.4725], ["N", 0.6667, 0.6667, 0.4725], ["N", 0.8333, 1.0, 0.4725], ["N", 0.6667, 0.1667, 0.4725], ["N", 0.8333, 0.5, 0.4725], ["N", 0.0, 0.8333, 0.4725], ["N", 1.0, 0.3333, 0.4725], ["Ga", 0.1667, 0.6667, 0.4309], ["Ga", 0.3333, 1.0, 0.4309], ["Ga", 0.1667, 0.1667, 0.4309], ["Ga", 0.3333, 0.5, 0.4309], ["Ga", 0.5, 0.8333, 0.4309], ["Ga", 0.5, 0.3333, 0.4309], ["Ga", 0.6667, 0.6667, 0.4309], ["Ga", 0.8333, 1.0, 0.4309], ["Ga", 0.6667, 0.1667, 0.4309], ["Ga", 0.8333, 0.5, 0.4309], ["Ga", 0.0, 0.8333, 0.4309], ["Ga", 1.0, 0.3333, 0.4309], ["N", 0.0, 0.5, 0.4173], ["N", 0.1667, 0.8333, 0.4173], ["N", 0.0, 0.0, 0.4173], ["N", 0.1667, 0.3333, 0.4173], ["N", 0.3333, 0.6667, 0.4173], ["N", 0.3333, 0.1667, 0.4173], ["N", 0.5, 0.5, 0.4173], ["N", 0.6667, 0.8333, 0.4173], ["N", 0.5, 0.0, 0.4173], ["N", 0.6667, 0.3333, 0.4173], ["N", 0.8333, 0.6667, 0.4173], ["N", 0.8333, 0.1667, 0.4173], ["Ga", 0.0, 0.5, 0.3757], ["Ga", 0.1667, 0.8333, 0.3757], ["Ga", 0.0, 0.0, 0.3757], ["Ga", 0.1667, 0.3333, 0.3757], ["Ga", 0.3333, 0.6667, 0.3757], ["Ga", 0.3333, 0.1667, 0.3757], ["Ga", 0.5, 0.5, 0.3757], ["Ga", 0.6667, 0.8333, 0.3757], ["Ga", 0.5, 0.0, 0.3757], ["Ga", 0.6667, 0.3333, 0.3757], ["Ga", 0.8333, 0.6667, 0.3757], ["Ga", 0.8333, 0.1667, 0.3757], ["N", 0.1667, 0.6667, 0.3621], ["N", 0.3333, 1.0, 0.3621], ["N", 0.1667, 0.1667, 0.3621], ["N", 0.3333, 0.5, 0.3621], ["N", 0.5, 0.8333, 0.3621], ["N", 0.5, 0.3333, 0.3621], ["N", 0.6667, 0.6667, 0.3621], ["N", 0.8333, 1.0, 0.3621], ["N", 0.6667, 0.1667, 0.3621], ["N", 0.8333, 0.5, 0.3621], ["N", 0.0, 0.8333, 0.3621], ["N", 1.0, 0.3333, 0.3621], ["H", 0.3333, 1.0, 0.3404], ["H", 0.1667, 0.1667, 0.3404], ["H", 0.3333, 0.5, 0.3404], ["H", 0.5, 0.8333, 0.3404], ["H", 0.6667, 0.6667, 0.3404], ["H", 0.6667, 0.1667, 0.3404], ["H", 0.8333, 0.5, 0.3404], ["H", 0.0, 0.8333, 0.3404], ["H", 1.0, 0.3333, 0.3404], ["Ga", 0.986, 0.4875, 0.9998], ["Ga", 0.1694, 0.8294, 0.9989], ["Ga", 0.9999, 0.9947, 0.9998], ["Ga", 0.162, 0.3324, 0.9969], ["Ga", 0.3327, 0.6656, 0.9994], ["Ga", 0.3273, 0.1716, 0.0009], ["Ga", 0.5004, 0.502, 0.0013], ["Ga", 0.6687, 0.8329, 0.0], ["Ga", 0.506, 0.9967, 1.0], ["Ga", 0.6564, 0.3335, 0.9992], ["Ga", 0.8364, 0.6639, 0.0023], ["Ga", 0.8384, 0.1604, 0.0044], ["N", 0.1605, 0.6588, 0.0123], ["N", 0.3369, 0.0023, 0.0116], ["N", 0.1598, 0.1668, 0.0135], ["N", 0.33, 0.4973, 0.0125], ["N", 0.5004, 0.8301, 0.0137], ["N", 0.4949, 0.3337, 0.0145], ["N", 0.6686, 0.6667, 0.0141], ["N", 0.8337, 0.9912, 0.0152], ["N", 0.6686, 0.1685, 0.0127], ["N", 0.8256, 0.493, 0.0143], ["N", 0.0048, 0.831, 0.0138], ["N", 0.0015, 0.3323, 0.0144], ["Ga", 0.1657, 0.6655, 0.0545], ["Ga", 0.3337, 0.0003, 0.0545], ["Ga", 0.1652, 0.1673, 0.0549], ["Ga", 0.3321, 0.499, 0.0546], ["Ga", 0.5002, 0.8327, 0.0553], ["Ga", 0.4998, 0.3336, 0.0557], ["Ga", 0.6669, 0.667, 0.0555], ["Ga", 0.8335, 0.9978, 0.0561], ["Ga", 0.6666, 0.1674, 0.0551], ["Ga", 0.8325, 0.4987, 0.0556], ["Ga", 0.0012, 0.8336, 0.0553], ["Ga", 0.0018, 0.3343, 0.0556], ["N", 0.0, 0.5, 0.0688], ["N", 0.1667, 0.8333, 0.0688], ["N", 0.0, 0.0, 0.0688], ["N", 0.1667, 0.3333, 0.0688], ["N", 0.3333, 0.6667, 0.0688], ["N", 0.3333, 0.1667, 0.0688], ["N", 0.5, 0.5, 0.0688], ["N", 0.6667, 0.8333, 0.0688], ["N", 0.5, 0.0, 0.0688], ["N", 0.6667, 0.3333, 0.0688], ["N", 0.8333, 0.6667, 0.0688], ["N", 0.8333, 0.1667, 0.0688], ["Ga", 0.0, 0.5, 0.1104], ["Ga", 0.1667, 0.8333, 0.1104], ["Ga", 0.0, 0.0, 0.1104], ["Ga", 0.1667, 0.3333, 0.1104], ["Ga", 0.3333, 0.6667, 0.1104], ["Ga", 0.3333, 0.1667, 0.1104], ["Ga", 0.5, 0.5, 0.1104], ["Ga", 0.6667, 0.8333, 0.1104], ["Ga", 0.5, 0.0, 0.1104], ["Ga", 0.6667, 0.3333, 0.1104], ["Ga", 0.8333, 0.6667, 0.1104], ["Ga", 0.8333, 0.1667, 0.1104], ["N", 0.1667, 0.6667, 0.1241], ["N", 0.3333, 1.0, 0.1241], ["N", 0.1667, 0.1667, 0.1241], ["N", 0.3333, 0.5, 0.1241], ["N", 0.5, 0.8333, 0.1241], ["N", 0.5, 0.3333, 0.1241], ["N", 0.6667, 0.6667, 0.1241], ["N", 0.8333, 1.0, 0.1241], ["N", 0.6667, 0.1667, 0.1241], ["N", 0.8333, 0.5, 0.1241], ["N", 0.0, 0.8333, 0.1241], ["N", 1.0, 0.3333, 0.1241], ["Ga", 0.1667, 0.6667, 0.1657], ["Ga", 0.3333, 1.0, 0.1657], ["Ga", 0.1667, 0.1667, 0.1657], ["Ga", 0.3333, 0.5, 0.1657], ["Ga", 0.5, 0.8333, 0.1657], ["Ga", 0.5, 0.3333, 0.1657], ["Ga", 0.6667, 0.6667, 0.1657], ["Ga", 0.8333, 1.0, 0.1657], ["Ga", 0.6667, 0.1667, 0.1657], ["Ga", 0.8333, 0.5, 0.1657], ["Ga", 0.0, 0.8333, 0.1657], ["Ga", 1.0, 0.3333, 0.1657], ["N", 0.0, 0.5, 0.1793], ["N", 0.1667, 0.8333, 0.1793], ["N", 0.0, 0.0, 0.1793], ["N", 0.1667, 0.3333, 0.1793], ["N", 0.3333, 0.6667, 0.1793], ["N", 0.3333, 0.1667, 0.1793], ["N", 0.5, 0.5, 0.1793], ["N", 0.6667, 0.8333, 0.1793], ["N", 0.5, 0.0, 0.1793], ["N", 0.6667, 0.3333, 0.1793], ["N", 0.8333, 0.6667, 0.1793], ["N", 0.8333, 0.1667, 0.1793], ["Ga", 0.0, 0.5, 0.2209], ["Ga", 0.1667, 0.8333, 0.2209], ["Ga", 0.0, 0.0, 0.2209], ["Ga", 0.1667, 0.3333, 0.2209], ["Ga", 0.3333, 0.6667, 0.2209], ["Ga", 0.3333, 0.1667, 0.2209], ["Ga", 0.5, 0.5, 0.2209], ["Ga", 0.6667, 0.8333, 0.2209], ["Ga", 0.5, 0.0, 0.2209], ["Ga", 0.6667, 0.3333, 0.2209], ["Ga", 0.8333, 0.6667, 0.2209], ["Ga", 0.8333, 0.1667, 0.2209], ["N", 0.1667, 0.6667, 0.2345], ["N", 0.3333, 1.0, 0.2345], ["N", 0.1667, 0.1667, 0.2345], ["N", 0.3333, 0.5, 0.2345], ["N", 0.5, 0.8333, 0.2345], ["N", 0.5, 0.3333, 0.2345], ["N", 0.6667, 0.6667, 0.2345], ["N", 0.8333, 1.0, 0.2345], ["N", 0.6667, 0.1667, 0.2345], ["N", 0.8333, 0.5, 0.2345], ["N", 0.0, 0.8333, 0.2345], ["N", 1.0, 0.3333, 0.2345], ["H", 0.3333, 1.0, 0.2562], ["H", 0.1667, 0.1667, 0.2562], ["H", 0.3333, 0.5, 0.2562], ["H", 0.5, 0.8333, 0.2562], ["H", 0.6667, 0.6667, 0.2562], ["H", 0.6667, 0.1667, 0.2562], ["H", 0.8333, 0.5, 0.2562], ["H", 0.0, 0.8333, 0.2562], ["H", 1.0, 0.3333, 0.2562], ["O", 0.9927, 0.6208, 0.9031], ["La", 0.6532, 0.9858, 0.7231], ["La", 0.3119, 0.518, 0.8622], ["La", 0.7355, 0.217, 0.9441], ["La", 0.0192, 0.0882, 0.7323], ["Ga", 0.6886, 0.6699, 0.9495], ["O", 0.8501, 0.1334, 0.9662], ["Ga", 0.3407, 0.2801, 0.7139], ["O", 0.155, 0.3451, 0.9567], ["O", 0.2507, 0.9863, 0.8984], ["O", 0.0618, 0.3818, 0.7962], ["La", 0.588, 0.6203, 0.6651], ["La", 0.1392, 0.5463, 0.9351], ["O", 0.3488, 0.565, 0.9087], ["O", 0.5217, 0.525, 0.9616], ["O", 0.1991, 0.1198, 0.6954], ["O", 0.4976, 0.4401, 0.7975], ["O", 0.5604, 0.0989, 0.9008], ["O", 0.8159, 0.6895, 0.6362], ["O", 0.0079, 0.978, 0.9607], ["La", 0.2778, 0.9529, 0.7301], ["O", 0.6152, 0.3109, 0.9599], ["O", 0.0272, 0.6444, 0.8123], ["O", 0.5138, 0.743, 0.6932], ["O", 0.3168, 0.7085, 0.8301], ["O", 0.8824, 0.1687, 0.6354], ["O", 0.3451, 0.6026, 0.6338], ["O", 0.3628, 0.0711, 0.8448], ["O", 0.7599, 0.5091, 0.8557], ["O", 0.462, 0.223, 0.7223], ["Ga", 0.9663, 0.3584, 0.7615], ["O", 0.0945, 0.5116, 0.7421], ["O", 0.9854, 0.5051, 0.6384], ["Ga", 0.4083, 0.9915, 0.8761], ["O", 0.9795, 0.9527, 0.8969], ["O", 0.3582, 0.2363, 0.6332], ["Ga", 0.7058, 0.0884, 0.8775], ["O", 0.6298, 0.2493, 0.8151], ["O", 0.5303, 0.9942, 0.9601], ["O", 0.8082, 0.8378, 0.8133], ["O", 0.1895, 0.8329, 0.9592], ["O", 0.5837, 0.8875, 0.7994], ["O", 0.808, 0.7565, 0.6909], ["La", 0.381, 0.7995, 0.6582], ["La", 0.7957, 0.7985, 0.8664], ["La", 0.4741, 0.0328, 0.8], ["O", 0.3366, 0.6762, 0.9603], ["O", 0.7735, 0.8823, 0.749], ["La", 0.8821, 0.3121, 0.6727], ["O", 0.5529, 0.6862, 0.8486], ["O", 0.4954, 0.0155, 0.6361], ["O", 0.7276, 0.6673, 0.9108], ["O", 0.1186, 0.2704, 0.8913], ["O", 0.3412, 0.8039, 0.8875], ["O", 0.8285, 0.3949, 0.7723], ["La", 0.8646, 0.4097, 0.8218], ["O", 0.8385, 0.481, 0.6959], ["O", 0.8775, 0.0826, 0.6957], ["La", 0.0109, 0.8095, 0.9305], ["O", 0.8401, 0.2709, 0.8966], ["La", 0.9802, 0.6776, 0.6671], ["La", 0.5057, 0.8089, 0.9257], ["O", 0.6306, 0.8151, 0.6352], ["La", 0.3726, 0.0514, 0.941], ["La", 0.2802, 0.5443, 0.7153], ["La", 0.2568, 0.3389, 0.7894], ["Ga", 0.9874, 0.2975, 0.873], ["La", 0.6994, 0.3909, 0.7346], ["O", 0.406, 0.4187, 0.6866], ["O", 0.7272, 0.9564, 0.897], ["La", 0.5183, 0.3457, 0.8406], ["O", 0.0354, 0.8681, 0.8454], ["O", 0.5586, 0.988, 0.8507], ["La", 0.3585, 0.3762, 0.9307], ["O", 0.9426, 0.4444, 0.9612], ["O", 0.6771, 0.8233, 0.9598], ["La", 0.8431, 0.0532, 0.8001], ["O", 0.4919, 0.3573, 0.892], ["O", 0.2812, 0.3124, 0.8391], ["O", 0.1217, 0.3856, 0.6844], ["O", 0.2388, 0.8843, 0.7788], ["La", 0.9643, 0.1043, 0.9299], ["O", 0.3126, 0.1924, 0.9619], ["O", 0.0612, 0.0853, 0.786], ["La", 0.0148, 0.8441, 0.7951], ["La", 0.1844, 0.2553, 0.6568], ["La", 0.5031, 0.1901, 0.6649], ["La", 0.7358, 0.4614, 0.9028], ["La", 0.8456, 0.9496, 0.6569], ["O", 0.2577, 0.7824, 0.7008], ["La", 0.6017, 0.6717, 0.7835], ["O", 0.0193, 0.8644, 0.7388], ["O", 0.8708, 0.1702, 0.7538], ["O", 0.8581, 0.1645, 0.8476], ["La", 0.1212, 0.7162, 0.861], ["O", 0.4957, 0.0086, 0.7505], ["O", 0.6586, 0.1595, 0.6945], ["Ga", 0.8275, 0.7655, 0.7298], ["O", 0.6727, 0.3357, 0.6374], ["O", 0.7162, 0.6019, 0.7486], ["O", 0.3696, 0.5867, 0.7674], ["O", 0.1817, 0.8105, 0.6376], ["Ga", 0.5089, 0.815, 0.8355], ["O", 0.0483, 0.029, 0.6338], ["O", 0.2369, 0.3133, 0.7396], ["La", 0.2093, 0.6521, 0.7845], ["O", 0.0731, 0.474, 0.8584], ["O", 0.8343, 0.6545, 0.9628], ["La", 0.1701, 0.0902, 0.8658]]}, "structure_after_r2scan": {"lattice_angstrom": [[9.567, 5.524, 0.0], [-9.567, 5.524, 0.0], [0.0, 0.0, 47.033]], "sites_fractional": [["Ga", 0.0021, 0.5077, 0.6003], ["Ga", 0.171, 0.8335, 0.5991], ["Ga", 0.0085, 0.0003, 0.5962], ["Ga", 0.1638, 0.3331, 0.5859], ["Ga", 0.3343, 0.6552, 0.5971], ["Ga", 0.3382, 0.1749, 0.5971], ["Ga", 0.5011, 0.4945, 0.5887], ["Ga", 0.6596, 0.8321, 0.5968], ["Ga", 0.5017, 0.0052, 0.5979], ["Ga", 0.6757, 0.3359, 0.599], ["Ga", 0.8329, 0.6695, 0.5984], ["Ga", 0.8402, 0.1668, 0.5981], ["N", 0.1714, 0.6651, 0.5839], ["N", 0.3338, 0.0053, 0.5839], ["N", 0.1703, 0.1689, 0.5812], ["N", 0.3354, 0.4956, 0.5799], ["N", 0.4943, 0.8328, 0.5834], ["N", 0.5093, 0.3329, 0.5816], ["N", 0.6644, 0.6671, 0.5827], ["N", 0.8351, 0.9963, 0.5838], ["N", 0.6732, 0.1674, 0.584], ["N", 0.8359, 0.5045, 0.5839], ["N", 0.0035, 0.8315, 0.5834], ["N", 0.9997, 0.3393, 0.5827], ["Ga", 0.1665, 0.6664, 0.5426], ["Ga", 0.3329, 0.9995, 0.5424], ["Ga", 0.1672, 0.1641, 0.5399], ["Ga", 0.3346, 0.5022, 0.5386], ["Ga", 0.499, 0.834, 0.542], ["Ga", 0.5017, 0.3311, 0.5405], ["Ga", 0.6692, 0.6691, 0.5409], ["Ga", 0.8335, 0.9997, 0.5421], ["Ga", 0.6671, 0.1666, 0.5424], ["Ga", 0.8335, 0.5006, 0.5426], ["Ga", 0.0009, 0.8322, 0.5421], ["Ga", 0.9959, 0.3346, 0.5408], ["N", 0.0, 0.5, 0.5277], ["N", 0.1667, 0.8333, 0.5277], ["N", 0.0, 0.0, 0.5277], ["N", 0.1667, 0.3333, 0.5277], ["N", 0.3333, 0.6667, 0.5277], ["N", 0.3333, 0.1667, 0.5277], ["N", 0.5, 0.5, 0.5277], ["N", 0.6667, 0.8333, 0.5277], ["N", 0.5, 0.0, 0.5277], ["N", 0.6667, 0.3333, 0.5277], ["N", 0.8333, 0.6667, 0.5277], ["N", 0.8333, 0.1667, 0.5277], ["Ga", 0.0, 0.5, 0.4861], ["Ga", 0.1667, 0.8333, 0.4861], ["Ga", 0.0, 0.0, 0.4861], ["Ga", 0.1667, 0.3333, 0.4861], ["Ga", 0.3333, 0.6667, 0.4861], ["Ga", 0.3333, 0.1667, 0.4861], ["Ga", 0.5, 0.5, 0.4861], ["Ga", 0.6667, 0.8333, 0.4861], ["Ga", 0.5, 0.0, 0.4861], ["Ga", 0.6667, 0.3333, 0.4861], ["Ga", 0.8333, 0.6667, 0.4861], ["Ga", 0.8333, 0.1667, 0.4861], ["N", 0.1667, 0.6667, 0.4725], ["N", 0.3333, 1.0, 0.4725], ["N", 0.1667, 0.1667, 0.4725], ["N", 0.3333, 0.5, 0.4725], ["N", 0.5, 0.8333, 0.4725], ["N", 0.5, 0.3333, 0.4725], ["N", 0.6667, 0.6667, 0.4725], ["N", 0.8333, 1.0, 0.4725], ["N", 0.6667, 0.1667, 0.4725], ["N", 0.8333, 0.5, 0.4725], ["N", 0.0, 0.8333, 0.4725], ["N", 1.0, 0.3333, 0.4725], ["Ga", 0.1667, 0.6667, 0.4309], ["Ga", 0.3333, 1.0, 0.4309], ["Ga", 0.1667, 0.1667, 0.4309], ["Ga", 0.3333, 0.5, 0.4309], ["Ga", 0.5, 0.8333, 0.4309], ["Ga", 0.5, 0.3333, 0.4309], ["Ga", 0.6667, 0.6667, 0.4309], ["Ga", 0.8333, 1.0, 0.4309], ["Ga", 0.6667, 0.1667, 0.4309], ["Ga", 0.8333, 0.5, 0.4309], ["Ga", 0.0, 0.8333, 0.4309], ["Ga", 1.0, 0.3333, 0.4309], ["N", 0.0, 0.5, 0.4173], ["N", 0.1667, 0.8333, 0.4173], ["N", 0.0, 0.0, 0.4173], ["N", 0.1667, 0.3333, 0.4173], ["N", 0.3333, 0.6667, 0.4173], ["N", 0.3333, 0.1667, 0.4173], ["N", 0.5, 0.5, 0.4173], ["N", 0.6667, 0.8333, 0.4173], ["N", 0.5, 0.0, 0.4173], ["N", 0.6667, 0.3333, 0.4173], ["N", 0.8333, 0.6667, 0.4173], ["N", 0.8333, 0.1667, 0.4173], ["Ga", 0.0, 0.5, 0.3757], ["Ga", 0.1667, 0.8333, 0.3757], ["Ga", 0.0, 0.0, 0.3757], ["Ga", 0.1667, 0.3333, 0.3757], ["Ga", 0.3333, 0.6667, 0.3757], ["Ga", 0.3333, 0.1667, 0.3757], ["Ga", 0.5, 0.5, 0.3757], ["Ga", 0.6667, 0.8333, 0.3757], ["Ga", 0.5, 0.0, 0.3757], ["Ga", 0.6667, 0.3333, 0.3757], ["Ga", 0.8333, 0.6667, 0.3757], ["Ga", 0.8333, 0.1667, 0.3757], ["N", 0.1667, 0.6667, 0.3621], ["N", 0.3333, 1.0, 0.3621], ["N", 0.1667, 0.1667, 0.3621], ["N", 0.3333, 0.5, 0.3621], ["N", 0.5, 0.8333, 0.3621], ["N", 0.5, 0.3333, 0.3621], ["N", 0.6667, 0.6667, 0.3621], ["N", 0.8333, 1.0, 0.3621], ["N", 0.6667, 0.1667, 0.3621], ["N", 0.8333, 0.5, 0.3621], ["N", 0.0, 0.8333, 0.3621], ["N", 1.0, 0.3333, 0.3621], ["H", 0.3333, 1.0, 0.3404], ["H", 0.1667, 0.1667, 0.3404], ["H", 0.3333, 0.5, 0.3404], ["H", 0.5, 0.8333, 0.3404], ["H", 0.6667, 0.6667, 0.3404], ["H", 0.6667, 0.1667, 0.3404], ["H", 0.8333, 0.5, 0.3404], ["H", 0.0, 0.8333, 0.3404], ["H", 1.0, 0.3333, 0.3404], ["Ga", 0.9855, 0.4868, 0.0002], ["Ga", 0.1599, 0.8216, 0.9997], ["Ga", 0.9992, 0.9956, 0.9992], ["Ga", 0.1601, 0.3317, 0.997], ["Ga", 0.3315, 0.6661, 0.999], ["Ga", 0.328, 0.1699, 0.0005], ["Ga", 0.4943, 0.4977, 0.0011], ["Ga", 0.6668, 0.8311, 0.9998], ["Ga", 0.5047, 0.9967, 0.9995], ["Ga", 0.658, 0.3364, 0.9989], ["Ga", 0.832, 0.6625, 0.0032], ["Ga", 0.8366, 0.1605, 0.0039], ["N", 0.1594, 0.6565, 0.0132], ["N", 0.332, 0.997, 0.0111], ["N", 0.1606, 0.1664, 0.0133], ["N", 0.3276, 0.4975, 0.0128], ["N", 0.5, 0.8307, 0.0136], ["N", 0.4943, 0.3325, 0.0145], ["N", 0.663, 0.6635, 0.0143], ["N", 0.8324, 0.9905, 0.015], ["N", 0.6669, 0.1686, 0.0127], ["N", 0.8259, 0.4937, 0.0149], ["N", 0.0004, 0.8307, 0.0142], ["N", 1.0, 0.3306, 0.0148], ["Ga", 0.1657, 0.665, 0.0546], ["Ga", 0.3333, 0.9996, 0.0541], ["Ga", 0.1652, 0.1674, 0.0546], ["Ga", 0.3317, 0.4992, 0.0544], ["Ga", 0.5001, 0.8327, 0.0549], ["Ga", 0.4998, 0.3335, 0.0555], ["Ga", 0.6659, 0.6666, 0.0554], ["Ga", 0.8334, 0.9977, 0.0557], ["Ga", 0.6664, 0.1675, 0.0547], ["Ga", 0.8325, 0.4985, 0.0556], ["Ga", 0.0007, 0.8339, 0.0553], ["Ga", 0.0016, 0.334, 0.0555], ["N", 0.0, 0.5, 0.0688], ["N", 0.1667, 0.8333, 0.0688], ["N", 0.0, 0.0, 0.0688], ["N", 0.1667, 0.3333, 0.0688], ["N", 0.3333, 0.6667, 0.0688], ["N", 0.3333, 0.1667, 0.0688], ["N", 0.5, 0.5, 0.0688], ["N", 0.6667, 0.8333, 0.0688], ["N", 0.5, 0.0, 0.0688], ["N", 0.6667, 0.3333, 0.0688], ["N", 0.8333, 0.6667, 0.0688], ["N", 0.8333, 0.1667, 0.0688], ["Ga", 0.0, 0.5, 0.1104], ["Ga", 0.1667, 0.8333, 0.1104], ["Ga", 0.0, 0.0, 0.1104], ["Ga", 0.1667, 0.3333, 0.1104], ["Ga", 0.3333, 0.6667, 0.1104], ["Ga", 0.3333, 0.1667, 0.1104], ["Ga", 0.5, 0.5, 0.1104], ["Ga", 0.6667, 0.8333, 0.1104], ["Ga", 0.5, 0.0, 0.1104], ["Ga", 0.6667, 0.3333, 0.1104], ["Ga", 0.8333, 0.6667, 0.1104], ["Ga", 0.8333, 0.1667, 0.1104], ["N", 0.1667, 0.6667, 0.1241], ["N", 0.3333, 1.0, 0.1241], ["N", 0.1667, 0.1667, 0.1241], ["N", 0.3333, 0.5, 0.1241], ["N", 0.5, 0.8333, 0.1241], ["N", 0.5, 0.3333, 0.1241], ["N", 0.6667, 0.6667, 0.1241], ["N", 0.8333, 1.0, 0.1241], ["N", 0.6667, 0.1667, 0.1241], ["N", 0.8333, 0.5, 0.1241], ["N", 0.0, 0.8333, 0.1241], ["N", 1.0, 0.3333, 0.1241], ["Ga", 0.1667, 0.6667, 0.1657], ["Ga", 0.3333, 1.0, 0.1657], ["Ga", 0.1667, 0.1667, 0.1657], ["Ga", 0.3333, 0.5, 0.1657], ["Ga", 0.5, 0.8333, 0.1657], ["Ga", 0.5, 0.3333, 0.1657], ["Ga", 0.6667, 0.6667, 0.1657], ["Ga", 0.8333, 1.0, 0.1657], ["Ga", 0.6667, 0.1667, 0.1657], ["Ga", 0.8333, 0.5, 0.1657], ["Ga", 0.0, 0.8333, 0.1657], ["Ga", 1.0, 0.3333, 0.1657], ["N", 0.0, 0.5, 0.1793], ["N", 0.1667, 0.8333, 0.1793], ["N", 0.0, 0.0, 0.1793], ["N", 0.1667, 0.3333, 0.1793], ["N", 0.3333, 0.6667, 0.1793], ["N", 0.3333, 0.1667, 0.1793], ["N", 0.5, 0.5, 0.1793], ["N", 0.6667, 0.8333, 0.1793], ["N", 0.5, 0.0, 0.1793], ["N", 0.6667, 0.3333, 0.1793], ["N", 0.8333, 0.6667, 0.1793], ["N", 0.8333, 0.1667, 0.1793], ["Ga", 0.0, 0.5, 0.2209], ["Ga", 0.1667, 0.8333, 0.2209], ["Ga", 0.0, 0.0, 0.2209], ["Ga", 0.1667, 0.3333, 0.2209], ["Ga", 0.3333, 0.6667, 0.2209], ["Ga", 0.3333, 0.1667, 0.2209], ["Ga", 0.5, 0.5, 0.2209], ["Ga", 0.6667, 0.8333, 0.2209], ["Ga", 0.5, 0.0, 0.2209], ["Ga", 0.6667, 0.3333, 0.2209], ["Ga", 0.8333, 0.6667, 0.2209], ["Ga", 0.8333, 0.1667, 0.2209], ["N", 0.1667, 0.6667, 0.2345], ["N", 0.3333, 1.0, 0.2345], ["N", 0.1667, 0.1667, 0.2345], ["N", 0.3333, 0.5, 0.2345], ["N", 0.5, 0.8333, 0.2345], ["N", 0.5, 0.3333, 0.2345], ["N", 0.6667, 0.6667, 0.2345], ["N", 0.8333, 1.0, 0.2345], ["N", 0.6667, 0.1667, 0.2345], ["N", 0.8333, 0.5, 0.2345], ["N", 0.0, 0.8333, 0.2345], ["N", 1.0, 0.3333, 0.2345], ["H", 0.3333, 1.0, 0.2562], ["H", 0.1667, 0.1667, 0.2562], ["H", 0.3333, 0.5, 0.2562], ["H", 0.5, 0.8333, 0.2562], ["H", 0.6667, 0.6667, 0.2562], ["H", 0.6667, 0.1667, 0.2562], ["H", 0.8333, 0.5, 0.2562], ["H", 0.0, 0.8333, 0.2562], ["H", 1.0, 0.3333, 0.2562], ["O", 0.9923, 0.6299, 0.9015], ["La", 0.6492, 0.9919, 0.7229], ["La", 0.3332, 0.5125, 0.8631], ["La", 0.7261, 0.2122, 0.9432], ["La", 0.0122, 0.0939, 0.7324], ["Ga", 0.6687, 0.6508, 0.95], ["O", 0.847, 0.135, 0.9662], ["Ga", 0.3314, 0.281, 0.7133], ["O", 0.1547, 0.3434, 0.9574], ["O", 0.2693, 0.0564, 0.8994], ["O", 0.0503, 0.3784, 0.7965], ["La", 0.5826, 0.626, 0.6657], ["La", 0.1318, 0.549, 0.9348], ["O", 0.3332, 0.5618, 0.9085], ["O", 0.4999, 0.5102, 0.9613], ["O", 0.1882, 0.1269, 0.6941], ["O", 0.4848, 0.4741, 0.805], ["O", 0.5776, 0.1742, 0.8944], ["O", 0.8127, 0.6898, 0.6363], ["O", 0.0079, 0.9809, 0.9603], ["La", 0.2741, 0.9562, 0.7313], ["O", 0.6284, 0.327, 0.96], ["O", 0.0257, 0.642, 0.8129], ["O", 0.5049, 0.7462, 0.6932], ["O", 0.3286, 0.7224, 0.8321], ["O", 0.8922, 0.1784, 0.6353], ["O", 0.3497, 0.6009, 0.6338], ["O", 0.3517, 0.0709, 0.8433], ["O", 0.7518, 0.5081, 0.855], ["O", 0.448, 0.2196, 0.723], ["Ga", 0.9593, 0.3636, 0.7616], ["O", 0.0926, 0.5185, 0.7434], ["O", 0.9887, 0.5129, 0.6387], ["Ga", 0.4137, 0.0305, 0.8772], ["O", 0.9486, 0.9354, 0.8945], ["O", 0.3633, 0.2502, 0.6328], ["Ga", 0.709, 0.1198, 0.8781], ["O", 0.6245, 0.2495, 0.814], ["O", 0.5245, 0.9948, 0.9596], ["O", 0.8043, 0.8338, 0.813], ["O", 0.1534, 0.802, 0.9602], ["O", 0.5899, 0.8954, 0.8026], ["O", 0.8065, 0.7655, 0.6908], ["La", 0.3695, 0.7959, 0.6581], ["La", 0.7933, 0.7562, 0.8628], ["La", 0.4699, 0.029, 0.8012], ["O", 0.3336, 0.6849, 0.9603], ["O", 0.7693, 0.8877, 0.7482], ["La", 0.8786, 0.3186, 0.6724], ["O", 0.5639, 0.7225, 0.8598], ["O", 0.4912, 0.0143, 0.6367], ["O", 0.7208, 0.6568, 0.9122], ["O", 0.1144, 0.2639, 0.8923], ["O", 0.3451, 0.8574, 0.8964], ["O", 0.8225, 0.4019, 0.7716], ["La", 0.8599, 0.4105, 0.8221], ["O", 0.8415, 0.4922, 0.6957], ["O", 0.8664, 0.0869, 0.6957], ["La", 0.9785, 0.7951, 0.9304], ["O", 0.8586, 0.3018, 0.8979], ["La", 0.9789, 0.6875, 0.6681], ["La", 0.5056, 0.8016, 0.9246], ["O", 0.6352, 0.8248, 0.6354], ["La", 0.3356, 0.0076, 0.942], ["La", 0.277, 0.5472, 0.7168], ["La", 0.2462, 0.3428, 0.7903], ["Ga", 0.997, 0.312, 0.8738], ["La", 0.6931, 0.3894, 0.7333], ["O", 0.4063, 0.4228, 0.6868], ["O", 0.715, 0.009, 0.9067], ["La", 0.5043, 0.3357, 0.8403], ["O", 0.0335, 0.8546, 0.845], ["O", 0.556, 0.0011, 0.854], ["La", 0.3367, 0.3517, 0.9292], ["O", 0.9439, 0.4451, 0.9621], ["O", 0.6687, 0.8122, 0.96], ["La", 0.8438, 0.0592, 0.8012], ["O", 0.4799, 0.4011, 0.8865], ["O", 0.2596, 0.2946, 0.8377], ["O", 0.1162, 0.3842, 0.6854], ["O", 0.2351, 0.8845, 0.7793], ["La", 0.9494, 0.098, 0.9285], ["O", 0.3209, 0.1841, 0.9618], ["O", 0.0566, 0.0867, 0.7865], ["La", 0.0114, 0.8422, 0.7947], ["La", 0.1824, 0.2665, 0.656], ["La", 0.4975, 0.1912, 0.665], ["La", 0.7182, 0.4461, 0.9018], ["La", 0.8491, 0.957, 0.6573], ["O", 0.2527, 0.7928, 0.6996], ["La", 0.5972, 0.6837, 0.7819], ["O", 0.0137, 0.8682, 0.7387], ["O", 0.8656, 0.1742, 0.7543], ["O", 0.8575, 0.1809, 0.8487], ["La", 0.1362, 0.7212, 0.8617], ["O", 0.4903, 0.0067, 0.7512], ["O", 0.6579, 0.1814, 0.6967], ["Ga", 0.8226, 0.7682, 0.7297], ["O", 0.6739, 0.3295, 0.6376], ["O", 0.7053, 0.6023, 0.7472], ["O", 0.3666, 0.5956, 0.7658], ["O", 0.1783, 0.8153, 0.6373], ["Ga", 0.5184, 0.8316, 0.8393], ["O", 0.0514, 0.0318, 0.6338], ["O", 0.2331, 0.3153, 0.7401], ["La", 0.2074, 0.6541, 0.7865], ["O", 0.096, 0.4851, 0.8586], ["O", 0.8204, 0.6492, 0.9643], ["La", 0.1461, 0.0835, 0.8638]]}, "definitions": "The barrier for holes is the channel's valence edge less the insulator's, and that for electrons is the insulator's conduction edge less the channel's. By our own rule, the glass's valence edge passes over one filled level for every 20 anions, which in oxides usually puts it 0.2 to 0.7 eV under the highest, and with nitrogen can put it further. Its conduction edge passes over up to as many empty levels that are spread over fewer than ten atoms.", "run_times": ["r²SCAN and HSE06 on the channel's crystal (4 atoms): 11 s on 16 vCPUs (Intel Xeon).", "melt, quench and vibrations of the glass with PET-MAD, 6 runs (100 atoms): 1,781 to 2,441 s each on 4 vCPUs (AMD EPYC).", "r²SCAN relaxation of the glass in the DFT code, 6 runs (100 atoms): 227 to 1,000 s each on 16 vCPUs (AMD EPYC, Intel Xeon).", "levels of the glass in the DFT code, once with HSE06 and twice with dielectric-dependent PBE0, 6 runs (100 atoms): 299 to 609 s each on 16 vCPUs (AMD EPYC).", "melt and quench of the insulator on the channel with PET-MAD, 10 runs (277 atoms): 697 to 1,964 s each on 16 vCPUs (AMD EPYC, Intel Xeon).", "r²SCAN relaxation of the stack in the DFT code, 10 runs (367 atoms): 498 to 1,715 s each on 16 vCPUs (AMD EPYC, Intel Xeon)."]}